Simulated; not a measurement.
{"formula": "InGaO3", "space_group": "P6_3/mmc", "property": "point defect", "of": {"defect": "interstitial H"}, "method": {"name": "DD-RSH-CAM supercell at one k-point, with the atoms relaxed from where r²SCAN left them after a search in PBEsol, and corrected for its size, with r²SCAN's changes of energy in a larger supercell of 190 atoms", "program": "VASP 6.6.1, with our DFT code for the band gap and the permittivities, and pydefect 0.10.1 for the correction", "known_error": "Hydrogen's levels were 0.13 eV from measured ones on average in eight semiconductors, though in wide gaps it came out deep where a shallow state is also seen; those tests had no larger supercell and no relaxation in the hybrid."}, "notes": ["Charges from +1 to −1 were calculated, in a supercell of 90 atoms whose images lie 10.0 Å apart. There, at one mean-value k-point, away from Γ, VASP relaxed 14 defect structures with PBEsol, and then, with r²SCAN, the best at each charge that the defect held. A relaxation stops, often at its first step in the second functional, once it is predicted to gain under 4 meV more in the first or 8 meV in the second, and that gain is counted. One that runs out of steps may have up to 50 meV left. The size correction (after Kumagai and Oba) uses a static permittivity of 9.6 to 16.1 by axis.", "Only its likeliest places were calculated, so a lower one may have been missed. Only the nearest neighbours are listed, so longer bonds may be left out.", "The remaining notes are on the crystal's structure and ground state.", "The gap of an oxide of Zn, Cd, In or tetravalent Sn in r²SCAN is often half the real one."], "caution": "Some of these results are doubtful; see the notes after them.", "structure": {"cell": {"a": 3.321, "c": 12.045}, "sites": [["In", "2a", 0, 0, 0], ["Ga", "2c", "1/3", "2/3", 0.25], ["O", "2b", 0, 0, 0.25], ["O", "4f", "1/3", "2/3", 0.0875]], "relaxed_in": "r²SCAN", "starting_structure": "a measured one from the Crystallography Open Database"}, "values": {"host_band_gap_eV": 4.49, "stable_charges": [1, 0], "transition_levels": [{"charges": "+1/0", "above_valence_band_eV": 4.46, "below_conduction_band_eV": 0.02, "kind": "shallow donor"}]}, "ground_state": {"method": "r²SCAN", "program": "our DFT code", "energy_above_hull_meV_per_atom": 0, "magnetic_order": "none"}, "notes_on_the_results": {"notes": ["VASP then relaxed the perfect cell and four of the defect's structures in DD-RSH-CAM, on the same lattice. The perfect cell's atoms hardly moved. The valence-band top is the perfect cell's highest level, moved by r²SCAN's step from its k-point to the true top, and the gap of 4.5 eV is DD-RSH-CAM's by our DFT code. DD-RSH-CAM's share of exact exchange falls from 100% at short range to 24% at long range, which is the inverse of the crystal's electronic permittivity, and is half way between at 0.3 Å.", "With r²SCAN, VASP also relaxed the states that are stable or nearly so in a larger supercell, of 190 atoms whose images lie 13.8 Å apart, and corrected them likewise. That changed their energies by −0.02 eV at +1. DD-RSH-CAM wasn't run in that cell, and its energies at those charges are given the same changes.", "As the Fermi level rises through the gap, the defect's charge goes from +1 to 0. (+1/0) is shallow: no deeper state of its electron was found, and a hydrogen-like model with a calculated band mass of 0.23 free-electron masses binds it by roughly 0.024 eV. No negative state was found to be stable in the gap (though the crossing (+1/−1) lies only 0.40 eV inside the conduction band).", "Counting from the valence-band top, the study from r²SCAN's energies, in HSE06's gap of 3.3 eV, has (+1/0) shallow, about 0.024 eV from the conduction-band bottom by a hydrogen-like model.", "At a charge of +1, it has 1 O at 0.96 Å.", "The defect's own relaxation in DD-RSH-CAM gained 0.05 eV at +1, 0.02 eV at 0 and 0.03 eV at −1.", "From H₂ gas at 1000 K and 1 bar, whatever else that would form, H⁺ costs −2.74 eV with the Fermi level at the valence-band top.", "These further numbers aren't settled. Another state at a charge of 0 isn't counted, since some of the charge is in a band. If it is counted, then by DD-RSH-CAM's own states, at +1, 0 and −1, (+1/0) lies 0.27 eV inside the conduction band. The energy of so spread an electron depends on the cell. At its one k-point, the perfect crystal's lowest empty level lies 0.89 eV above the conduction-band bottom, and the electron gains up to 0.43 eV by exchange with itself.", "A shallow level's depth isn't the hybrid's own, since the model takes its mass and permittivity from the study in r²SCAN. In our tests on nine oxides of Zn, Cd or main-group metals, DD-RSH-CAM's gap was always wider than the measured one, by 0.7 eV on average. So this gap may be too wide, and levels may lie nearer one edge or both than is given."]}, "run_times": {"this_property": ["Our DFT code, r²SCAN DFPT permittivity and Born charges with their ground state (10 atoms, 192 k-points, further k-points of its own for the field's response): 15 s on 16 vCPUs (AMD EPYC).", "Our DFT code, RPA@r²SCAN dielectric matrix at one q-point with its ground state (10 atoms, 9 k-points, 1,033 empty bands, 150 eV screening cutoff): 6 s on 16 vCPUs (AMD EPYC).", "Our DFT code, DD-RSH-CAM single point (10 atoms, 98 k-points): 25 s on 16 vCPUs (AMD EPYC).", "Our DFT code, DD-RSH-CAM's screened stand-in single point with band energies (10 atoms, 98 k-points, bands at 5 k-points): 49 s on 16 vCPUs (AMD EPYC).", "Our DFT code, r²SCAN single point (10 atoms, 98 k-points): 6 s on 4 vCPUs (Intel Xeon Platinum 8259CL).", "Our DFT code, HSE06 single point with band energies (10 atoms, 98 k-points, bands at 5 k-points): 22 s on 16 vCPUs (AMD EPYC).", "Our DFT code, r²SCAN single point with band energies (10 atoms, 243 k-points, bands at 4 k-points): 4 s on 4 vCPUs (AMD EPYC 9R05).", "Our DFT code, r²SCAN DFPT Γ-point phonons, permittivity and Born charges with their ground state (10 atoms, 192 k-points, further k-points of its own for the field's response): 4 s on one H100 GPU.", "pydefect, finite-size charge corrections, 17 runs: 2 to 3 s each on 4 vCPUs (AMD EPYC), summing to 45 s.", "Its runs, timed or not, include those on the perfect crystal, and the semilocal search for the defect's structures."]}}